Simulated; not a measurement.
{"formula": "Ni2Zn3Ge", "space_group": "Fd-3m", "property": "surface energy and work function", "of": {"face": "(1 1 1)", "terminations": ["Ni, with 3 Ge at 0.87 Å beneath it as cut", "3 Zn, with 3 Ni at 0.14 Å beneath it as cut"]}, "method": {"name": "r²SCAN on a slab", "program": "dft", "known_error": "In our r²SCAN tests, work functions were 0.2 eV too low on average and up to 0.7 (37 faces of 16 crystals), and five elements' mean surface energies within 21% of measurement; compounds' are untested."}, "notes": ["The slab has no spin, so any moment that Ni would take up at the face is left out.", "The surface stress is rough: in our test on one face of a metal, it went from 0.8 to 1.9 N/m with the mesh and the thickness.", "The slab's two sides differ, so its energy and stress are their means, and any pair of numbers is in the order of the terminations.", "The slab is bare and stoichiometric. A learned potential (PET-OMat) chose its cut and starting positions, from which r²SCAN relaxed it, with its middle held. A reconstruction may have been missed, and no other thickness was tried."], "structure": {"origin_choice": 2, "cell": {"a": 10.756}, "sites": [["Ni", "32e", 0.2136, 0.2136, 0.2136], ["Zn", "48f", 0.441, 0.125, 0.125], ["Ge", "16c", 0, 0, 0]], "relaxed_in": "r²SCAN", "starting_structure": "a calculated one from the Materials Project", "slab": {"atoms": 48, "thickness_A": 12.4, "surface_cell": {"a": 7.61, "b": 7.61, "gamma": 120.0}}}, "values": {"mean_surface_energy_J_per_m2": 1.43, "work_function_eV": [4.36, 4.52], "mean_tensile_surface_stress_averaged_over_directions_N_per_m": 1.9, "outer_atoms_move_out_from_slab_middle_A": [{"Ni": -0.34}, {"Zn": -0.16}]}, "ground_state": {"method": "r²SCAN", "program": "dft", "energy_above_hull_meV_per_atom": 13, "magnetic_order": "none"}, "notes_on_the_results": {"notes": ["The cut breaks 24.0 Ni–Zn (2.47 to 2.79 Å), 18.0 Zn–Ge (2.80 Å), 12.0 Ni–Ge (2.36 Å), 12.0 Zn–Zn (2.87 Å) and 6.0 Ni–Ni (2.69 Å) bonds per nm², for the two new faces together.", "Another cut of this face gives 1.47 J/m²."]}, "run_times": {"this_property": ["The learned potential PET-OMat, first guess at the structure, which DFT may not use (24 atoms): 14 s on 4 vCPUs (AMD EPYC).", "The learned potential PET-OMat, screening and relaxations of candidate slabs, 4 runs: from 84 s (at most 112 atoms, 1 face) to 2.8 min (at most 139 atoms, 3 faces) on 16 vCPUs, summing to 9.8 min.", "r²SCAN relaxation in a fixed cell (48 atoms, 25 k-points, cell with vacuum, 4 steps): 5.0 min on 4 vCPUs (Intel Xeon Platinum 8175M).", "r²SCAN relaxation in a fixed cell (48 atoms, 25 k-points, cell with vacuum, 5 steps): 6 s on one H100 GPU.", "r²SCAN relaxation in a fixed cell, 5 runs (cell with vacuum): from 31 s (48 atoms, 25 k-points, 4 steps) to 3.0 min (72 atoms, 20 k-points, 5 steps) on 16 vCPUs (AMD EPYC), summing to 7.5 min.", "r²SCAN single point, 8 runs: from 42 s (48 atoms, 64 k-points, cell with vacuum) to 3.8 min (48 atoms, 440 k-points) on 16 vCPUs, summing to 17 min.", "r²SCAN single point, 3 runs: from 2.5 min (24 atoms, 704 k-points) to 5.3 min (24 atoms, 832 k-points) on 4 vCPUs, summing to 12 min.", "Together these used 10 vCPU-hours and 6 s of an H100.", "These runs were for 7 cuts of its faces together."]}}